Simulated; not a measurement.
{"formula": "InAlSe2", "space_group": "Cm", "property": "band gap", "method": {"name": "HSE06, without phonons or spin–orbit coupling, but for the values that name the coupling", "program": "dft", "known_error": "In our tests on 150 semiconductors to which it gave 1 to 4 eV, HSE06 missed the measured gap by 0.3 eV on average, and was up to about 1 eV too narrow in ionic ones."}, "notes": ["Coordinates of k are in the reciprocal axes of the conventional cell."], "values": {"band_gap_eV": 1.1, "gap_type": "indirect", "valence_top_at": "zone-boundary point k = (0, 0, 0.5)", "conduction_bottom_at": "zone-boundary point k = (0, 1, 0.5)", "least_direct_gap_eV": 1.3, "least_direct_gap_at": "zone-boundary point k = (0, 1, 0.5)", "band_gap_with_spin_orbit_eV": 1.07}, "structure": {"cell": {"a": 6.315, "b": 12.103, "c": 6.376, "beta": 119.56}, "sites": [["In", "4b", 0, 0.2017, 0], ["Al", "2a", 0.3236, 0, 0.5811], ["Al", "2a", 0.5917, 0, 0.3065], ["Se", "2a", 0.2392, 0, 0.9035], ["Se", "2a", 0.9202, 0, 0.2284], ["Se", "4b", 0.0322, 0.3489, 0.5166]], "relaxed_in": "r²SCAN+rVV10", "starting_structure": "a calculated one from the Alexandria database"}, "ground_state": {"method": "r²SCAN+rVV10", "program": "dft", "energy_above_hull_meV_per_atom": 66, "band_gap_eV": 0.87, "magnetic_order": "none"}, "notes_on_the_results": {"notes": ["The gap with spin–orbit coupling is HSE06's, less the 0.03 eV that the coupling takes from the gap in r²SCAN on this structure.", "The remaining notes are on the crystal's structure and ground state.", "The crystal lies 66 meV per atom above another structure of this formula, one from OQMD in space group I4/mcm."]}, "run_times": {"this_property": ["HSE06 single point with band energies (8 atoms, 90 k-points, bands at 5 k-points): 33 s on 16 vCPUs (AMD EPYC).", "r²SCAN single point, 2 runs (8 atoms): 10 s (48 k-points) and 24 s (192 k-points) on 4 vCPUs (AMD EPYC).", "r²SCAN single point with band energies (8 atoms, 5×5×5 k-mesh, bands at 226 k-points): 14 s on 16 vCPUs (AMD EPYC).", "r²SCAN single point with band energies, 2 runs (8 atoms, 5×5×5 k-mesh): 18 s (bands at 17 k-points) and 27 s (bands at 55 k-points) on 4 vCPUs (AMD EPYC).", "r²SCAN+SOC single point with band energies (8 atoms, 90 k-points, with a search for the band edges over many further k-points): 22 s on 16 vCPUs (AMD EPYC).", "Together these used 24 vCPU-minutes.", "Of these, the runs added for a study of the band edges with spin–orbit coupling (methods run: r²SCAN, r²SCAN+SOC) used 15 vCPU-minutes.", "A calculation may also rest on runs that weren't added for it."]}}